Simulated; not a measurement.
{"formula": "La3YSe6", "space_group": "Pnnm", "property": "spin–orbit splittings at the band edges", "method": {"name": "r²SCAN with spin–orbit coupling", "program": "dft", "known_error": "In our tests on 11 semiconductors with no atom heavier than tellurium, r²SCAN's split-off energies were typically 5% under the measured ones (in Carrier and Wei, arXiv:cond-mat/0403409), while its gaps are usually too narrow, and its spin splittings have had only one test against measurement (Sakano et al., arXiv:1205.3005)."}, "notes": ["The bands, and so the gap, were made self-consistent with spin–orbit coupling, with no atom moved.", "The crystal has an inversion, which with time reversal keeps every level twofold, so no band's spins are split."], "caution": "The crystal's structure or ground state is in some doubt; see the notes after the results.", "values": {"r²SCAN_gap_without_the_coupling_eV": 0.79, "r²SCAN_gap_with_the_coupling_eV": 0.73, "valence_top_at": "Γ", "conduction_bottom_at": "Γ", "valence_spin_splitting_meV": 0, "valence_spin_splitting_coefficient_α_eV_Å": 0, "conduction_spin_splitting_meV": 0, "conduction_spin_splitting_coefficient_α_eV_Å": 0}, "structure": {"cell": {"a": 14.75, "b": 17.788, "c": 4.187}, "sites": [["La", "4g", 0.2498, 0.1012, 0], ["La", "4g", 0.3184, 0.8487, 0], ["La", "4g", 0.4521, 0.2811, 0], ["Y", "2a", 0, 0, 0], ["Y", "2c", 0, 0.5, 0], ["Se", "4g", 0.1047, 0.2463, 0], ["Se", "4g", 0.1246, 0.8872, 0], ["Se", "4g", 0.1862, 0.7096, 0], ["Se", "4g", 0.1897, 0.4763, 0], ["Se", "4g", 0.4066, 0.579, 0], ["Se", "4g", 0.4768, 0.1066, 0]], "relaxed_in": "r²SCAN+rVV10", "starting_structure": "a guess, made by putting other elements into another crystal's structure, and relaxing or resizing it with learned potentials"}, "ground_state": {"method": "r²SCAN+rVV10", "program": "dft", "energy_above_hull_meV_per_atom": 0, "magnetic_order": "none"}, "notes_on_the_results": {"notes": ["Without the coupling, neither edge is a threefold level that lies clear of the other bands, so no split-off energy is given.", "The remaining notes are on the crystal's structure and ground state.", "At its size, the gap in r²SCAN+rVV10 is typically 20 to 40% too narrow, by our tests, and can be under half the real one."]}, "run_times": {"this_property": ["r²SCAN single point (40 atoms, 8 k-points): 72 s on 4 vCPUs (Intel Xeon).", "r²SCAN single point (40 atoms, 40 k-points): 17 s on 16 vCPUs (AMD EPYC).", "r²SCAN single point with band energies, 2 runs (40 atoms, 24 k-points): 18 s (bands at 5 k-points) and 55 s (bands at 68 k-points) on 16 vCPUs (AMD EPYC).", "r²SCAN+SOC single point with band energies (40 atoms, 20 k-points, with a search for the band edges over many further k-points): 2.0 min on 16 vCPUs (Intel Xeon).", "Together these used 61 vCPU-minutes."]}}